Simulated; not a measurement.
{"what": "the F 1s, Ga 2p, In 3d and O 1s XPS lines at a defect", "defect": "a vacancy of O", "passivant": "F", "place": "2.1 Å into the amorphous InGaZnO₄ from interface 2, amorphous InGaZnO₄ over amorphous SiO₂", "stack": "amorphous SiO₂ on amorphous InGaZnO₄ (model 2)", "series": ["XPS lines: F at the O vacancy of amorphous InGaZnO₄ in a stack of amorphous SiO₂ on amorphous InGaZnO₄ (model 2), by its depth at interface 2, amorphous InGaZnO₄ over amorphous SiO₂"], "model": "The clean cell has 245 atoms and is 11.0 × 11.0 Å in the plane. It repeats 14 Å of amorphous InGaZnO₄ and 13 Å of amorphous SiO₂, with no vacuum. The periodic stack has 14 Å of amorphous InGaZnO₄ and 13 Å of amorphous SiO₂, with two abrupt interfaces and no hydrogen. Both glasses were melted and quenched together, with walls to keep their cations from mixing, on the learned potential NEP89, and then annealed on the learned potential PET-MAD, while a restraint kept the layers from polarising along the normal. This one was chosen from 8 that r²SCAN relaxed, by their energies, gaps, built-in fields and odd coordinations. r²SCAN aged it by keeping whichever of 280 local disturbances lowered it, and relaxed its atoms and its period at a fixed area. It is one model of many possible local structures.", "method": "XPS binding energies by ΔSCF in VASP 6.6.1, with plane waves to 420 eV and PAW potentials, in the screened hybrid HSE06, the meta-GGA r²SCAN and the GGA PBEsol, each self-consistent. A binding energy is the total energy with one core electron taken from one atom, less the ground state's, with the atoms held. The valence electrons relax about the hole. The hole is spherical and has no spin, and the other core electrons are frozen, so there are no multiplets, spin–orbit splittings, satellites or widths. The structures were relaxed beforehand in our DFT code's HSE06. The runs have the one k-point (¼, ¼, ¼). The electron leaves the cell, and the hole's periodic images are removed by this study's own solution of Komsa and Pasquarello's model, with the layers' calculated optical permittivities. That leaves a lone hole at its nearest interface, with the thick layer on each side going on for ever, and with any layer of under 8.5 Å between them as it is. No layer has free carriers. The defect has the lowest form that a search found near its site, from starts that were built by rule or proposed by learned potentials. It's named as it was built, and its bonds show what it became. Only a few of the added and near atoms have a hole. Most near ones were picked for a bond to an added atom or for the largest change of their potential in our DFT code, so they aren't typical. Each charge has the spin that a search for lower electronic states found in our DFT code, and keeps it with the hole. Of the charges that stayed at the defect, those given are up to three that HSE06 has lowest as the Fermi level crosses the upper half of the gap of amorphous InGaZnO₄, with the one at its top, and the neutral one of a bare O vacancy. None under −4 was tried, and those over +4 only for some impurities and added protons. The defect's own images are removed by that model too, with static permittivities, and its cell is lined up with the clean stack at the far atoms. The PAW files are F, Ga_d, In_d, O, Si_GW and Zn. VASP's warning from BRMIX comes once, as a charged cell's run starts from neutral atoms' densities, and is harmless there. Where mixing didn't settle, a run went on by direct minimisation, and any error from FEXCP is that first try's.", "known_errors": "Against measurements, this study's HSE06 values (r²SCAN's at metals) were off on average by 0.32 eV (28.4%) in 55 shifts of atoms at interfaces or defects (with the right sign in 50 of the 51 of 0.3 eV or more), 0.33 eV (12.1%) in 16 shifts between layers (with the right sign in 16 of the 16 of 0.3 eV or more) and 0.42 eV (42% of a typical shift of 1 eV) in 38 lines counted from another element's or from a metal's Fermi level. Our marks are 25% with nine right signs in ten for each of the first two groups, and 0.5 eV for the third. By those, the first misses. Without GeO₂'s values, whose miss led us to change Ge's PAW file, the first group was 0.29 eV (26.6%) off, and the first misses. 49 more measured values have no calculated one. A measured peak's assignment to a bonding is itself often inferred, and some were measured on another shell, as Ga's and Ge's 3d. Of the shifts in the first two groups, Ga's 6 were 0.39 eV (55%) off, too small; In's 2 were 0.20 eV (41%) off, too small; O's 12 were 0.50 eV (32.1%) off. As a test of the frozen core, HSE06's shifts between gas molecules were set against all-electron ΔSCF in PySCF: F 1s was, on average over 9 shifts, 0.05 eV (3%) off, mostly too large; Ga 2p was, on average over 2 shifts, 0.08 eV (5%) too large; In 3d was, in one shift, within 0.01 eV (1%); O 1s was, on average over 15 shifts, 0.02 eV (1%) off. In r²SCAN, a cell of twice the area moved six shifts in three clean stacks by up to 0.04 eV (4% of a shift of 1 eV), and a 4 × 4 mesh of k-points by up to 0.01. A shift between two layers includes this model's interface dipole. Its error can only be judged from the band offsets, which have the functional's own error too. In our DFT code's HSE06 its barrier for holes from amorphous InGaZnO₄ into amorphous SiO₂, as a mean over its interfaces, is 0.48 eV (30%) under one laboratory's measurement. Over this study's defects the size checks average 0.02, 0.03 and 0.07 eV at charges 0, ±1 and ±2 (about 9, 3 and 6% of the initial-state changes), though far-reaching forms have none. At ±3 and ±4, where few have one, the correction for the defect's images averages 0.4 eV (25%). No higher charge has one, so those are the least sure. ", "conventions": "A shift is positive where the binding energy is higher, and counts from a layer's mean line in the clean stack: Ga 2p, In 3d and O 1s from that of the amorphous InGaZnO₄. A mean line is that of the layer's regular inner atoms, with their mean initial state and the mean screening of up to three of them. A shift's initial-state part is that of the core's Kohn–Sham level in the ground state, and its final-state part is the rest, which comes from how the hole is screened. Each binding energy is calculated as a difference from the same line in a gas, and put on an absolute scale by the measured F 1s at 694.23 eV in HF (as given in Huang, J. Chem. Theory Comput., 20, 7990, 2024) and O 1s at 539.9 eV in H₂O (as given in Huang, J. Chem. Theory Comput., 20, 7990, 2024). A shift uses no measured value. The valence edge of amorphous InGaZnO₄ is its bulk's, at the layer's middle in the clean stack, in each functional's own bands, and a crystal's includes spin–orbit coupling. Its distance from this cell's last filled level is our DFT code's, with r²SCAN's for PBEsol. A measurement from the Fermi level is higher by that level's height over the edge. An IAO charge is an atom's charge in our DFT code's intrinsic atomic orbitals, in HSE06, without the hole. Atoms keep their numbers in the clean stack. A depth counts from the plane that divides two layers, which an interface's own atoms can lie on either side of. Interface 1 is amorphous InGaZnO₄ under amorphous SiO₂. Interface 2 is amorphous InGaZnO₄ over amorphous SiO₂. Added atoms follow the last. A change is an atom's binding energy with the defect, less its own in the clean stack. Places in Å count from the defect's centre, with z across the layers. In the model of the images the defect is three Gaussian charges of either sign, at that centre and 4 Å above and below it, which add up to its own and are fitted to the far atoms' levels.", "mean_lines_of_the_clean_stack": [{"line": "In 3d", "layer": "amorphous InGaZnO₄", "inner_atoms": 8, "of_which_a_hole_counts_in_the_mean": 3, "shift_eV": "the zero", "In 3d binding energy from the valence edge of amorphous InGaZnO₄, less that of gaseous InCl₃ from the vacuum, eV": {"HSE06": -10.94, "r²SCAN": -10.19, "PBEsol": -9.98}, "standard_deviation_of_their_initial_state_shifts_in_PBEsol_eV": 0.25, "slope_of_the_layer's_initial_state_shifts_along_z_in_PBEsol_eV_per_nm": -0.07, "part of the line that is screening by the other layers, in the continuum model, eV": 0.05}, {"line": "Ga 2p", "layer": "amorphous InGaZnO₄", "inner_atoms": 17, "of_which_a_hole_counts_in_the_mean": 3, "shift_eV": "the zero", "Ga 2p binding energy from the valence edge of amorphous InGaZnO₄, less that of gaseous GaCl₃ from the vacuum, eV": {"HSE06": -11.16, "r²SCAN": -10.4, "PBEsol": -10.15}, "standard_deviation_of_their_initial_state_shifts_in_PBEsol_eV": 0.17, "slope_of_the_layer's_initial_state_shifts_along_z_in_PBEsol_eV_per_nm": -0.07, "part of the line that is screening by the other layers, in the continuum model, eV": 0.05}, {"line": "O 1s", "layer": "amorphous InGaZnO₄", "inner_atoms": 46, "of_which_a_hole_counts_in_the_mean": 3, "shift_eV": "the zero", "O 1s binding energy from the valence edge of amorphous InGaZnO₄, eV": {"HSE06": 527.93, "r²SCAN": 528.75, "PBEsol": 529.07}, "standard_deviation_of_their_initial_state_shifts_in_PBEsol_eV": 0.33, "slope_of_the_layer's_initial_state_shifts_along_z_in_PBEsol_eV_per_nm": -0.07, "part of the line that is screening by the other layers, in the continuum model, eV": 0.04}, {"line": "O 1s", "layer": "amorphous SiO₂", "inner_atoms": 34, "of_which_a_hole_counts_in_the_mean": 3, "shift_eV": {"HSE06": 1.82, "r²SCAN": 1.83, "PBEsol": 1.73}, "O 1s binding energy from the valence edge of amorphous InGaZnO₄, eV": {"HSE06": 529.75, "r²SCAN": 530.58, "PBEsol": 530.8}, "standard_deviation_of_their_initial_state_shifts_in_PBEsol_eV": 0.21, "slope_of_the_layer's_initial_state_shifts_along_z_in_PBEsol_eV_per_nm": -0.48, "part of the line that is screening by the other layers, in the continuum model, eV": -0.09}], "the_same_atoms_in_the_clean_stack": [{"atom": "Ga2", "place": "3.8 Å into the amorphous InGaZnO₄ from interface 2", "bonds_angstrom": {"O73": 1.836, "O68": 1.946, "O231": 1.967, "O225": 1.982, "O84": 2.116}, "iao_charge": 1.02, "Ga 2p shift, eV": {"HSE06": 0.35, "r²SCAN": 0.32, "PBEsol": 0.29}, "parts_of_PBEsol's_shift_eV": {"initial_state": 0.35, "final_state": -0.06}}, {"atom": "In39", "place": "2.6 Å into the amorphous InGaZnO₄ from interface 2", "bonds_angstrom": {"O70": 2.07, "O236": 2.081, "O101": 2.222, "O231": 2.262, "O84": 2.268, "O68": 2.287}, "iao_charge": 1.23, "In 3d shift, eV": {"HSE06": 0.03, "r²SCAN": 0.03, "PBEsol": 0.03}, "parts_of_PBEsol's_shift_eV": {"initial_state": -0.04, "final_state": 0.07}}, {"atom": "O73", "place": "4.4 Å into the amorphous InGaZnO₄ from interface 2", "bonds_angstrom": {"Ga2": 1.836, "In25": 2.093, "Zn53": 2.176}, "bond_angles_degrees": [85, 127, 133], "iao_charge": -0.91, "O 1s shift, eV": {"HSE06": -0.39, "r²SCAN": -0.4, "PBEsol": -0.41}, "parts_of_PBEsol's_shift_eV": {"initial_state": -0.24, "final_state": -0.17}}], "with_the_defect": [{"charge": "+1", "net_spin_moment_mu_B": 0, "Fermi levels at which our DFT code's HSE06 has it lowest of the charges that stayed at the defect, in eV over the valence edge of amorphous InGaZnO₄ where that layer comes nearest, in a gap of 2.62 eV": [0.0, 2.62], "place": "1.9 Å into the amorphous InGaZnO₄ from interface 2", "new_bonds_angstrom": {"Ga2–O133": 1.94, "In31–F246": 2.25, "In39–F246": 2.37, "Zn55–O80": 2.23}, "broken_bonds_angstrom": {"Zn55–O133": 2.66}, "atoms_with_a_hole": [{"atom": "F246", "which": "added", "place": "1.9 Å into the amorphous InGaZnO₄ from interface 2", "bonds_angstrom": {"In31": 2.251, "In39": 2.366}, "bond_angles_degrees": [102], "iao_charge": -0.6, "F 1s binding energy from the valence edge of amorphous InGaZnO₄, eV": {"HSE06": 682.65, "r²SCAN": 683.52, "PBEsol": 683.57}}, {"atom": "Ga2", "which": "2.7 Å from the defect's centre", "place": "4.3 Å into the amorphous InGaZnO₄ from interface 2", "bonds_angstrom": {"O73": 1.846, "O133": 1.944, "O225": 1.989, "O231": 2.008, "O84": 2.126}, "iao_charge": 1.05, "Ga 2p shift, eV": {"HSE06": 0.86, "r²SCAN": 0.81, "PBEsol": 0.73}, "parts_of_PBEsol's_shift_eV": {"initial_state": 0.78, "final_state": -0.05}, "change_eV": {"HSE06": 0.51, "r²SCAN": 0.49, "PBEsol": 0.44}, "parts_of_PBEsol's_change_eV": {"initial_state": 0.43, "final_state": 0.01}}, {"atom": "In39", "which": "bonded to the added F", "place": "2.6 Å into the amorphous InGaZnO₄ from interface 2", "bonds_angstrom": {"O70": 2.061, "O236": 2.07, "O231": 2.152, "O101": 2.251, "O84": 2.272, "F246": 2.366}, "iao_charge": 1.25, "In 3d shift, eV": {"HSE06": 0.43, "r²SCAN": 0.41, "PBEsol": 0.39}, "parts_of_PBEsol's_shift_eV": {"initial_state": 0.3, "final_state": 0.09}, "change_eV": {"HSE06": 0.4, "r²SCAN": 0.38, "PBEsol": 0.36}, "parts_of_PBEsol's_change_eV": {"initial_state": 0.34, "final_state": 0.02}}, {"atom": "O73", "which": "3.1 Å from the defect's centre", "place": "4.5 Å into the amorphous InGaZnO₄ from interface 2", "bonds_angstrom": {"Ga2": 1.846, "Zn53": 2.01, "In25": 2.126}, "bond_angles_degrees": [102, 124, 126], "iao_charge": -0.93, "O 1s shift, eV": {"HSE06": 0.24, "r²SCAN": 0.22, "PBEsol": 0.18}, "parts_of_PBEsol's_shift_eV": {"initial_state": 0.29, "final_state": -0.11}, "change_eV": {"HSE06": 0.64, "r²SCAN": 0.62, "PBEsol": 0.59}, "parts_of_PBEsol's_change_eV": {"initial_state": 0.53, "final_state": 0.06}}], "near_atoms_angstrom": {"F246": [0.0, 0.0, 0.0], "Zn53": [1.56, 1.42, 0.67], "In31": [-0.85, 0.34, -2.06], "In39": [-1.24, -1.88, 0.74], "Ga2": [-0.81, 0.79, 2.4], "Zn43": [1.6, -1.74, -1.27], "O101": [-1.85, -1.41, -1.38], "O227": [0.7, 2.59, -0.49], "O84": [0.01, -1.17, 2.5], "O124": [1.06, -0.38, -2.6], "O236": [0.39, -2.84, -0.09], "O231": [-2.34, -0.27, 1.65], "O217": [-2.36, 1.51, -1.2], "O73": [0.93, 1.39, 2.58], "O139": [2.86, -1.21, 0.17], "In26": [1.95, -1.69, 1.96], "O225": [-1.63, 2.36, 1.5]}, "PBEsol's initial-state changes of the near atoms' lines, with no hole, eV": {"Zn53 2p": 0.32, "In31 3d": 0.49, "In39 3d": 0.34, "Ga2 2p": 0.43, "Zn43 2p": 0.27, "O101 1s": 0.43, "O227 1s": 0.3, "O84 1s": 0.39, "O124 1s": 0.43, "O236 1s": 0.34, "O231 1s": 0.3, "O217 1s": 0.38, "O73 1s": 0.53, "O139 1s": 0.21, "In26 3d": 0.26, "O225 1s": 0.14}}], "agreement_of_the_functionals_on_the_changes": {"margin": 0.1, "all methods": {"on_each_atom's_sign": {"agree": 3, "disagree": 0}, "on_each_pair's_order": {"agree": 2, "disagree": 0, "too_close_to_tell": 1}}, "r²SCAN against HSE06": {"on_each_atom's_sign": {"agree": 3, "disagree": 0}, "on_each_pair's_order": {"agree": 3, "disagree": 0}, "mean_difference": -0.02, "mean_absolute_difference_as_percent_of_the_mean_size": 3.9, "mean_absolute_difference_in_changes_between_atoms_as_percent_of_their_mean_size": 0.0}, "PBEsol against HSE06": {"on_each_atom's_sign": {"agree": 3, "disagree": 0}, "on_each_pair's_order": {"agree": 2, "disagree": 0, "too_close_to_tell": 1}, "mean_difference": -0.0533, "mean_absolute_difference_as_percent_of_the_mean_size": 10.3, "mean_absolute_difference_in_changes_between_atoms_as_percent_of_their_mean_size": 12.5}}, "median minutes for one hole on 32 CPUs, with each functional starting from the last one's orbitals": {"PBEsol": 7.3, "r²SCAN": 6.8, "HSE06": 70.2}, "run_times": ["single points of the ground state in VASP, in PBEsol, then r²SCAN, then HSE06, 2 runs (245 atoms): 4,567 to 6,187 s each on 32 vCPUs (AMD EPYC).", "single points with a core hole in VASP, in PBEsol, then r²SCAN, then HSE06, 19 runs (245 atoms): 3,062 to 7,159 s each on 32 vCPUs (AMD EPYC, Intel Xeon)."]}